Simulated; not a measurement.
{"formula": "Ni12Ge3Sb", "space_group": "P4/mmm", "property": "Bader charges", "method": {"name": "r²SCAN, with Bader's analysis of the density", "program": "our DFT code", "known_error": "In our tests on over 100 crystals, our DFT code's and VASP's mean charges of an element differed by 0.01 e in the median, and by about 0.3 e at most, in perchlorates, where our DFT code's match a calculation with all the electrons."}, "notes": ["Sites are numbered by element in the order of the structure's list, and are given only where an element's atoms differ by 0.05 e or more.", "A Bader charge is not an oxidation state: in a salt it's usually smaller, and in an alloy it also counts how the atoms share the space.", "Our own script averages the atoms' charges, and gives any maximum of the density on a bond between two like atoms of a non-metal or metalloid to those atoms.", "Electrons between the atoms, as in an electride, count as an atom's unless the density has a maximum there.", "The values leave out spin–orbit coupling."], "structure": {"cell": {"a": 3.581, "c": 14.233}, "sites": [["Ni", "1a", 0, 0, 0], ["Ni", "1b", 0, 0, 0.5], ["Ni", "2g", 0, 0, 0.2455], ["Ni", "4i", 0, 0.5, 0.1226], ["Ni", "4i", 0, 0.5, 0.3669], ["Ge", "1c", 0.5, 0.5, 0], ["Ge", "2h", 0.5, 0.5, 0.2434], ["Sb", "1d", 0.5, 0.5, 0.5]], "relaxed_in": "r²SCAN", "starting_structure": "a calculated one from the Alexandria database"}, "values": {"mean_charges_e": {"Ni": -0.08, "Ge": 0.21, "Sb": 0.39}, "charges_of_unlike_sites_e": {"Ni1": -0.06, "Ni2": -0.16, "Ni3": -0.06, "Ni4": -0.08, "Ni5": -0.09}, "mean_basin_volumes_Å3": {"Ni": 10.8, "Ge": 12.5, "Sb": 15.5}}, "ground_state": {"method": "r²SCAN", "program": "our DFT code", "energy_above_hull_meV_per_atom": 13, "magnetic_order": "none"}, "run_times": {"this_property": ["Our DFT code, r²SCAN single point with Bader charges (16 atoms, 1,176 k-points): 22 s on 16 vCPUs (AMD EPYC)."]}}